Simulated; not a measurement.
{"formula": "VP2O7", "space_group": "Fdd2", "property": "Bader charges", "method": {"name": "r²SCAN+U (U = 1 eV on V), with Bader's analysis of the density", "program": "our DFT code", "known_error": "In our tests on over 100 crystals, our DFT code's and VASP's mean charges of an element differed by 0.01 e in the median, and by about 0.3 e at most, in perchlorates, where our DFT code's match a calculation with all the electrons."}, "notes": ["Sites are numbered by element in the order of the structure's list, and are given only where an element's atoms differ by 0.05 e or more.", "A Bader charge is not an oxidation state: in a salt it's usually smaller, and in an alloy it also counts how the atoms share the space.", "Our own script averages the atoms' charges, and gives any maximum of the density on a bond between two like atoms of a non-metal or metalloid to those atoms.", "The remaining notes are on the crystal's structure and ground state.", "r²SCAN+U can choose the wrong magnetic order, or give one to a crystal that really has none.", "A U can give moments to a compound with one d electron that really has none, as it does the metal SrVO₃, and VO₂, whose ions really pair."], "caution": "The crystal's structure or ground state is in some doubt; see the notes after the results.", "structure": {"cell": {"a": 15.522, "b": 15.589, "c": 4.246}, "sites": [["V", "8a", 0, 0, 0], ["P", "16b", 0.0448, 0.2055, 0.2258], ["O", "8a", 0, 0, 0.6271], ["O", "16b", 0.029, 0.1222, 0.07], ["O", "16b", 0.0292, 0.2816, 0.9807], ["O", "16b", 0.1201, 0.4721, 0.6254]], "relaxed_in": "r²SCAN+U (U = 1 eV on V)", "starting_structure": "a calculated one from the Open Quantum Materials Database"}, "values": {"mean_charges_e": {"V": 2.2, "P": 3.9, "O": -1.43}, "charges_of_unlike_sites_e": {"O1": -0.81, "O2": -1.51, "O3": -1.6, "O4": -1.5}, "mean_basin_volumes_Å3": {"V": 7.7, "P": 2.8, "O": 16.4}}, "ground_state": {"method": "r²SCAN+U", "program": "our DFT code", "energy_above_hull_meV_per_atom": 28, "magnetic_order": "antiferromagnetic"}, "notes_on_the_results": {"notes": ["The remaining notes are on the crystal's structure and ground state.", "The crystal lies 28 meV per atom above another structure of this formula, one from Alexandria in space group P-1."]}, "run_times": {"this_property": ["Our DFT code, r²SCAN+U single point with Bader charges (20 atoms, 160 k-points, spin-polarised): 29 s on 16 vCPUs (AMD EPYC)."]}}